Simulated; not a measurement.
{"formula": "Mg4IrPdSi2", "space_group": "P-6m2", "property": "electric field gradients and quadrupole couplings", "method": {"name": "r²SCAN", "program": "our DFT code", "known_error": "These runs use's own PAW data, which differ from the ground state's."}, "notes": ["The gradients are for atoms at rest. Vzz is the tensor's principal value of largest size. A coupling is the size of eQVzz/h, for the isotope's tabulated quadrupole moment Q (Stone, IAEA, INDC(NDS)-0833, 2021). A site's number counts its element's sites in the structure's order.", "Spin–orbit coupling is left out, which can move the gradients at and beside Ir. In our tests it moved some heavy elements' by next to nothing, and Bi's in Bi₂Se₃ by over half."], "values": {"sites": {"Mg1": {"Vzz_1e21_V_per_m2": -0.64, "asymmetry": 0.0, "isotope": "25Mg", "quadrupole_coupling_size_MHz": 3.1, "highest_NQR_line_MHz": 0.929}, "Mg2": {"Vzz_1e21_V_per_m2": 0.76, "asymmetry": 0.0, "isotope": "25Mg", "quadrupole_coupling_size_MHz": 3.66, "highest_NQR_line_MHz": 1.1}, "Ir": {"Vzz_1e21_V_per_m2": 9.74, "asymmetry": 0.0, "Vzz_axis": "along c", "isotope": "191Ir", "quadrupole_coupling_size_MHz": 192, "highest_NQR_line_MHz": 96.1}, "Pd": {"Vzz_1e21_V_per_m2": 6.37, "asymmetry": 0.0, "isotope": "105Pd", "quadrupole_coupling_size_MHz": 102, "highest_NQR_line_MHz": 30.5}, "Si1": {"Vzz_1e21_V_per_m2": 8.2, "asymmetry": 0.0}, "Si2": {"Vzz_1e21_V_per_m2": 5.66, "asymmetry": 0.0}}}, "structure": {"cell": {"a": 4.23, "c": 8.682}, "sites": [["Mg", "2g", 0, 0, 0.3328], ["Mg", "2h", "1/3", "2/3", 0.161], ["Ir", "1a", 0, 0, 0], ["Pd", "1d", "1/3", "2/3", 0.5], ["Si", "1e", "2/3", "1/3", 0], ["Si", "1f", "2/3", "1/3", 0.5]], "relaxed_in": "r²SCAN", "starting_structure": "a calculated one from the Open Quantum Materials Database"}, "ground_state": {"method": "r²SCAN", "program": "our DFT code", "energy_above_hull_meV_per_atom": 5, "magnetic_order": "none"}, "notes_on_the_results": {"notes": ["By Löwdin's projections in our DFT code, Ir's d orbitals hold 8.47 electrons, and dxy + dx²−y² − (dxz + dyz)/2 − dz² is −0.05, with z along the axis of Vzz. These counts move charge from anions to cations, so they compare only between sites with like neighbours, and to about 0.03 electron. A positive imbalance makes Vzz more positive, but uneven p orbitals, which aren't counted, often outweigh it.", "The gradient at Pd is what is left of large parts that cancel. In our repeats of gradients over 0.3 × 10²¹ V/m² that passed our other checks, our DFT code's and VASP's sizes differed by over a quarter at 3 of 36 sites of Pd.", "The gradient at Ir is less sure than the known error says.", "At Mg1, Mg2, Pd, Si1 and Si2, a coarser mesh of k-points may change the gradient by up to a quarter, or by 0.04 × 10²¹ V/m² where it is small."]}, "run_times": {"this_property": ["Our DFT code, r²SCAN single point with electric field gradients (8 atoms, 3,610 k-points): 84 s on 4 vCPUs (Intel Xeon).", "Our DFT code, r²SCAN single point with electric field gradients on a coarser k-mesh as a check (8 atoms, 1,800 k-points): 38 s on 4 vCPUs (Intel Xeon).", "Our DFT code, r²SCAN single point (8 atoms, 864 k-points): 23 s on 4 vCPUs (AMD EPYC).", "Together these used 9.7 vCPU-minutes."]}}